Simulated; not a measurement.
{"compound": "Ir(cod)(C5H5)", "formula": "C13H17Ir", "g_per_mol": 365.5, "ligands_with_charges_guessed_from_their_bond_lengths": {"cod": "C1CC=CCCC=C1, bound by 4 C in the start", "C5H5": "c1cc[cH-]c1, bound by 5 C in the start"}, "crystal": "This packing is hypothetical. The start is the measured structure of Co(cod)(C5H5) (at 150 K, Hamilton et al., 2016, doi:10.1021/acs.inorgchem.6b01146; COD 4348386), with its Co replaced by Ir. A real crystal of the compound, if there is one, may pack or join in another way, which would probably make it less volatile. As it's used here, it's in P2_1/c and is made of molecules, with 4 C13H17Ir in a primitive cell.", "method": "Plane-wave PAW DFT in VASP 6.6.1, at 520 eV, without spin–orbit coupling. rev-vdW-DF2 relaxed the crystal, with its cell and in its starting symmetry unless a mode at Γ proved clearly unstable, and the free molecule. r²SCAN-D4, r²SCAN+rVV10 and, in all but the dearest crystals, PBE0-D4 are single points on those structures. The compound is taken to stay this crystal and to evaporate whole: melting, other crystal forms, the loss of a ligand and decomposition weren't calculated, so a value doesn't show that it can be sublimed. Each molecule is in a cube that keeps it over 9 Å from its images, with a dipole correction. The crystal's k-mesh is 2×2×2 for its energies, in a primitive cell of 7.6×11.0×12.7 Å, and repeats over at least 10.5 Å for its relaxation. PBE0's exact exchange is cut off at 7 Å in both phases. No larger or smaller molecule was tried in the vapour. Every method shares rev-vdW-DF2's harmonic vibrations. The crystal has no thermal expansion or disorder, which overstates the entropy of sublimation and the pressure. The gas is ideal, with one conformer and any mirror image. Above its melting point the real pressure is the liquid's, which is lower. The vibrations come from finite differences, of 0.007 Å in the gas and 0.007 Å in the crystal, in a cell of 248 atoms at one k-point, with Phonopy and no dipole–dipole correction. Imaginary modes count as real, and none as under 8 cm⁻¹. By our own approximation, each group that can turn has a weak further spring, so that its entropy tends to a free rotor's and doesn't grow without limit.", "known_errors": ["In a check against measurements, rev-vdW-DF2 met our marks for enthalpies and temperatures, but missed our mark for changes between like compounds. They're mostly halides, carbonyls, cyclopentadienyls and β-diketonates, with no amide or alkoxide. Some vibrations, single points and gases' shapes were redone after its first scores.", "On 69 measured crystals the enthalpy's mean error was 13% in rev-vdW-DF2, 13% in r²SCAN-D4, 19% in r²SCAN+rVV10 and 11% in PBE0-D4, with biases of +8%, +3%, +17% and +3%. Part of that is the measurements', as two of one compound differ by 13% on average, in the 39 that have several. In rev-vdW-DF2 the change between 92 like pairs was off by 14 kJ/mol (81% of its mean size), with the right sign in 40 of the 53 changes of 10 kJ/mol or more.", "On 29, the kelvins at which a measured pressure is reached were off by 8%, 12%, 8% and 12%, in that order of methods, and the pressures by a mean 1.0, 1.6, 1.0 and 1.7 powers of ten. For the 16 metal-organics, hypothetical packings included, log10 of the calculated pressure over the measured one averaged +1.2, +1.9, +0.1 and +2.4, and 9 M(acac)3's entropies of sublimation were 12 to 20% too high, which r²SCAN+rVV10's high enthalpies offset.", "Hypothetical packings were off by 24% in 25 enthalpies and 15% in 6 temperatures, in rev-vdW-DF2. The worst temperature, ZrBr4's, was off by -44%.", "A second DFT program, our DFT code, repeated 44 early crystals' static energies on the same structures. It differed by a mean 1.5% in r²SCAN+rVV10, but was always lower in rev-vdW-DF2: by 4 to 7% for compounds with carbon, and by up to 18% for halides.", "In small crystals, 680 eV (six tested) or finer grids (five) moved the static energies by 0.6% at most. Another 3 Å on the least vacuum and the mesh's least repeat (eleven) moved them by up to 0.3%, or 2% in SbI3. A larger cell for the vibrations moved six crystals' entropies by up to 1.6%, and their lowest optical modes by up to 7%, but in 39 whose first cell had forces of over 0.04 eV/Å it moved the entropy by up to 6%, and in 17 of those a low mode by 10 to 58%. ", "For a random 30 early molecules of over 35 atoms, a longer search of the gas's shapes, from another seed, gained at most 0.6 kJ/mol (0.3% of the static energy). "], "spin": {"net_unpaired_electrons": "0", "about": "No other spin of the crystal's own molecule was calculated."}, "sublimation": [{"change": "Ir(cod)(C5H5), crystal → Ir(cod)(C5H5), gas", "static_energy_kJ_per_mol": {"rev-vdW-DF2": 105.6, "r²SCAN-D4": 98.1, "r²SCAN+rVV10": 111.0, "PBE0-D4": 97.0, "range": "14.0 kJ/mol, 14% of their mean size"}, "enthalpy_at_298_K_kJ_per_mol": {"rev-vdW-DF2": 100.2, "r²SCAN-D4": 92.6, "r²SCAN+rVV10": 105.5, "PBE0-D4": 91.6, "range": "13.9 kJ/mol, 14% of their mean size"}, "entropy_at_298_K_and_1_bar_J_per_mol_K": 208, "zero_point_change_kJ_per_mol": -2.5}], "vapour_pressure_over_the_crystal": {"°C": [25, 50, 100, 150], "log10_Pa": {"r²SCAN-D4": [0.9, 2.9, 4.4], "r²SCAN+rVV10": [-2.6, -1.2, 1.1, 2.8], "PBE0-D4": [-0.2, 1.1, 3.0, 4.5]}, "K_at_which_it_is_133_Pa_(1_Torr)": {"rev-vdW-DF2": 381, "r²SCAN-D4": 352, "r²SCAN+rVV10": 402, "PBE0-D4": 348, "range": "54 K, 15% of their mean size"}}, "parts_of_the_first_static_energy_kJ_per_mol": {"parting_the_rigid_molecules_in_rev-vdW-DF2": 106.8, "their_relaxing_in_the_gas_in_rev-vdW-DF2": -1.2, "the_D4_term_of_r²SCAN-D4": 64.0, "the_D4_term_of_PBE0-D4": 105.4}, "in_rev-vdW-DF2": {"mean_bonds_Å": {"relaxed_crystal": {"Ir–C": 2.2}, "gas": {"Ir–C": 2.202}}, "crystal": {"density_g_per_cm3": 2.334, "short_contacts_between_molecules_Å": {"C···H": 2.58, "H···H": 2.15, "C···C": 3.53, "Ir···C": 4.12}, "lowest_optical_modes_at_Γ_cm-1": "34 35 36 39 44 46 50 51 51 53 60 62", "space_group": "P2_1/c", "hall_symbol": "-P 2ybc", "cell_Å_and_degrees": [12.696, 7.602, 11.026, 90.0, 102.23, 90.0], "fractional_sites": "Ir 0.2116 0.8206 0.7038; C 0.3597 0.0231 0.5597; C 0.4386 0.9240 0.8385; C 0.2654 0.1487 0.5651; C 0.3757 0.0969 0.8370; C 0.3426 0.8410 0.6117; C 0.3814 0.7961 0.7407; C 0.2031 0.0925 0.6621; C 0.2548 0.0663 0.7909; C 0.1713 0.5381 0.7360; C 0.1152 0.5818 0.6118; C 0.1303 0.6464 0.8221; C 0.0416 0.7203 0.6200; C 0.0529 0.7646 0.7497; H 0.4369 0.0787 0.6107; H 0.3688 0.0085 0.4628; H 0.5227 0.9483 0.8285; H 0.4453 0.8601 0.9297; H 0.2942 0.2864 0.5819; H 0.2089 0.1501 0.4741; H 0.3909 0.1535 0.9310; H 0.4045 0.1962 0.7785; H 0.3396 0.7332 0.5448; H 0.4057 0.6585 0.7602; H 0.1194 0.1397 0.6444; H 0.2053 0.0943 0.8591; H 0.2319 0.4353 0.7599; H 0.1286 0.5214 0.5267; H 0.1533 0.6417 0.9231; H 0.9881 0.7849 0.5425; H 0.0064 0.8644 0.7860"}, "gas": {"Ir(cod)(C5H5)": {"search": "The learned potential OrbMol-v2 relaxed 16 shaken starts, with any groups turned, and no other isomer tried. DFT relaxed the shape that it has in the crystal's start, and the potential's lowest. They ended within 0.3 kJ/mol. One ring was then turned halfway to its next atom and it was relaxed again, which gained under 0.3 kJ/mol, if anything.", "ligand_atoms_at_bonding_distance": "Ir has 9 C", "dipole_D": 0.74, "symmetry_within_0.3_Å": {"symmetry_number": 1, "is_chiral": true}, "lowest_modes_cm-1": "18 98 122 164 169 249 265 287 309 329 332 394", "structure_Å": "Ir 0.023 -0.004 0.261; C 0.820 -1.120 -2.521; C 0.071 1.871 -2.160; C -0.458 -1.871 -2.109; C -1.259 1.118 -2.340; C 1.354 -0.266 -1.371; C 1.014 1.131 -1.227; C -1.222 -1.131 -1.025; C -1.582 0.266 -1.111; C 1.405 0.008 2.012; C 0.573 -1.160 2.106; C 0.569 1.175 2.164; C -0.783 -0.697 2.231; C -0.773 0.742 2.302; H 0.636 -0.485 -3.403; H 1.593 -1.842 -2.828; H 0.556 2.072 -3.136; H -0.133 2.856 -1.709; H -1.109 -2.070 -2.984; H -0.180 -2.857 -1.701; H -2.075 1.839 -2.508; H -1.232 0.480 -3.239; H 2.350 -0.557 -1.016; H 1.789 1.774 -0.786; H -1.908 -1.774 -0.457; H -2.498 0.558 -0.585; H 2.488 0.014 1.913; H 0.906 -2.194 2.101; H 0.910 2.207 2.145; H -1.665 -1.327 2.321; H -1.646 1.381 2.410"}}}, "run_times": ["r²SCAN single point on a molecule, to choose its spin, in VASP (31 atoms): 47 s on 16 vCPUs (Intel Xeon).", "rev-vdW-DF2 relaxation of a crystal and its cell in VASP (124 atoms): 692 s on 16 vCPUs (Intel Xeon).", "rev-vdW-DF2 force constants of a crystal by finite differences in VASP, 6 runs (248 atoms): 2,915 to 3,723 s each on 32 vCPUs (AMD EPYC, Intel Xeon).", "phonons and free energies from the force constants, in Phonopy (124 atoms): 11 s on 4 vCPUs (AMD EPYC).", "single points on a crystal, up to r²SCAN+rVV10, in VASP (124 atoms): 415 s on 16 vCPUs (AMD EPYC).", "single points on a crystal, up to PBE0, in VASP (124 atoms): 3,345 s on 16 vCPUs (AMD EPYC).", "rev-vdW-DF2 single point on a molecule in its crystal's shape, in VASP (31 atoms): 76 s on 16 vCPUs (AMD EPYC).", "a search of a molecule's shapes, with the learned potential OrbMol-v2 (31 atoms): 38 s on 8 vCPUs (Intel Xeon).", "rev-vdW-DF2 relaxation of a molecule in VASP, 3 runs (31 atoms): 739 to 1,244 s each on 16 vCPUs (AMD EPYC).", "rev-vdW-DF2 force constants of a molecule by finite differences in VASP, 4 runs (31 atoms): 1,753 to 3,315 s each on 16 vCPUs (AMD EPYC, Intel Xeon).", "single points on a molecule, up to r²SCAN+rVV10, in VASP (31 atoms): 255 s on 16 vCPUs (AMD EPYC).", "single points on a molecule, up to PBE0, in VASP (31 atoms): 310 s on 16 vCPUs (AMD EPYC)."]}